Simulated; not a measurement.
{"formula": "CaLaO2(O2)", "space_group": "Cm", "property": "band gap", "method": {"name": "HSE06, without phonons or spin–orbit coupling", "program": "dft", "known_error": "We have no test on such magnets, and in our tests on 44 magnetic insulators of 3d metals HSE06 missed the measured gap by 0.7 eV on average."}, "notes": ["The least direct gap is taken within one spin.", "HSE06's band edges were sought on its k-mesh, at points where the ground state's bands lie at or near their edges, and where its own levels pointed to a narrower gap. So a place that symmetry doesn't fix is usually taken from those bands, and is only rough.", "Coordinates of k are in the reciprocal axes of the conventional cell.", "The remaining notes are on the crystal's structure and ground state.", "r²SCAN can choose the wrong magnetic order, or give one to a crystal that really has none."], "caution": "The crystal's structure or ground state is in some doubt; see the notes after the results.", "values": {"band_gap_eV": 1.68, "gap_type": "indirect", "valence_top_at": "zone-boundary point k = (1, 0, −0.5)", "conduction_bottom_at": "near k = (0, 0.21, 0.5)", "least_direct_gap_eV": 1.96, "least_direct_gap_at": "near k = (0, 0.33, 0.5)", "sizes_of_the_largest_moments_within_atomic_spheres_μB": {"O": 0.34}}, "structure": {"cell": {"a": 6.742, "b": 4.083, "c": 6.808, "beta": 99.55}, "sites": [["Ca", "2a", 0, 0, 0], ["La", "2a", 0.4094, 0, 0.4106], ["O", "2a", 0.0583, 0, 0.3538], ["O", "2a", 0.3554, 0, 0.0703], ["O", "2a", 0.6541, 0, 0.7702], ["O", "2a", 0.7945, 0, 0.6524]], "relaxed_in": "r²SCAN", "starting_structure": "a calculated one from the Alexandria database"}, "ground_state": {"method": "r²SCAN", "program": "dft", "energy_above_hull_meV_per_atom": 113, "band_gap_eV": 0.19, "magnetic_order": "ferromagnetic", "kind_of_order_is_decided_in_this_method": false}, "notes_on_the_results": {"notes": ["Both edges belong to the minority spin.", "The remaining notes are on the crystal's structure and ground state.", "The magnetic order is undecided, since the lowest states are too close to rank with confidence.", "The gap depends on the order: in r²SCAN and on the same k-points, another state, with opposed spins and no net moment, has a gap that is 0.18 eV wider."]}, "run_times": {"this_property": ["HSE06 single point with band energies, 2 runs (6 atoms, 75 k-points, spin-polarised): 19 s (bands at 7 k-points) and 23 s (bands at 8 k-points) on 16 vCPUs (AMD EPYC)."]}}